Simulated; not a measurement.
{"formula": "VCo4Zn3", "space_group": "I4/mmm", "property": "electric field gradients and quadrupole couplings", "method": {"name": "r²SCAN", "program": "dft", "known_error": "In our tests on 74 crystals, none a known magnet or with a U, 83 quadrupole couplings lay typically 10% from the measured ones, but small ones can be far off, and in four salts with nearly degenerate d orbitals Fe's Mössbauer splittings were mostly 1.6 to 3 times too large."}, "notes": ["The gradients are for atoms at rest. Vzz is the tensor's principal value of largest size. A coupling is the size of eQVzz/h, for the isotope's tabulated quadrupole moment Q (Stone, IAEA, INDC(NDS)-0833, 2021). A site's number counts its element's sites in the structure's order.", "The gradients are those of the magnetic state, whose order, uneven filling of the orbitals or slight distortion can give a site a gradient or an asymmetry that the structure's symmetry forbids. Where it makes a site's atoms differ, the largest is given. An NQR line leaves out the hyperfine field of that order, which would split it.", "The remaining notes are on the crystal's structure and ground state.", "r²SCAN puts the magnetic metals Cr, Fe and Co too low in energy beside many of their compounds, so one that has been made can seem unstable, most of all where that element is among its competing phases.", "r²SCAN can give a metal moments that are too large, or that the real one lacks, and can choose the wrong order."], "caution": "Some of these results are doubtful; see the notes after them.", "structure": {"cell": {"a": 4.058, "c": 11.406}, "sites": [["V", "2a", 0, 0, 0], ["Co", "8g", 0, 0.5, 0.1221], ["Zn", "2b", 0, 0, 0.5], ["Zn", "4e", 0, 0, 0.2507]], "relaxed_in": "r²SCAN", "starting_structure": "a calculated one from the Alexandria database"}, "values": {"sites": {"V": {"Vzz_1e21_V_per_m2": 0.63, "asymmetry": 0.11, "Vzz_axis": "at right angles to c", "isotope": "51V", "quadrupole_coupling_size_MHz": 0.798, "highest_NQR_line_MHz": 0.171}, "Co": {"Vzz_1e21_V_per_m2": -0.96, "asymmetry": 0.14, "isotope": "59Co", "quadrupole_coupling_size_MHz": 9.72, "highest_NQR_line_MHz": 2.08}, "Zn1": {"Vzz_1e21_V_per_m2": 1.5, "asymmetry": 0.44, "isotope": "67Zn", "quadrupole_coupling_size_MHz": 4.43, "highest_NQR_line_MHz": 1.28}, "Zn2": {"Vzz_1e21_V_per_m2": -0.94, "asymmetry": 0.84, "isotope": "67Zn", "quadrupole_coupling_size_MHz": 2.79, "highest_NQR_line_MHz": 0.756}}}, "ground_state": {"method": "r²SCAN", "program": "dft", "energy_above_hull_meV_per_atom": 67, "magnetic_order": "antiferromagnetic"}, "notes_on_the_results": {"notes": ["By Löwdin's projections, V's d orbitals hold 4.07 electrons, and dxy + dx²−y² − (dxz + dyz)/2 − dz² is +0.05, with z along the axis of Vzz. These counts move charge from anions to cations, so they compare only between sites with like neighbours, and to about 0.03 electron. A positive imbalance makes Vzz more positive, but uneven p orbitals, which aren't counted, often outweigh it.", "At Co, Zn1 and Zn2, a coarser mesh of k-points may change the gradient by up to a quarter, or by 0.04 × 10²¹ V/m² where it is small.", "Where the asymmetry is near 1, Vzz's sign and axis say little.", "The remaining notes are on the crystal's structure and ground state.", "In its magnetic order, a distortion strains the crystal by up to 2.1%, which is averaged out in the structure that is given."]}, "run_times": {"this_property": ["r²SCAN single point with electric field gradients, 2 runs (16 atoms, spin-polarised): 73 s (560 k-points) and 2.3 min (1,152 k-points) on 16 vCPUs (AMD EPYC).", "r²SCAN single point (16 atoms, 600 k-points, spin-polarised): 62 s on 16 vCPUs (AMD EPYC).", "Together these used 72 vCPU-minutes."]}}